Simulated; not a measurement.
{"formula": "Ga8Al3", "space_group": "C2/m", "property": "electric field gradients and quadrupole couplings", "method": {"name": "r²SCAN", "program": "dft", "known_error": "In our tests on 74 crystals, 83 quadrupole couplings of various elements lay typically 10% from the measured ones, and within 25% four times in five, though small ones can be far off."}, "caution": "Some of these results are doubtful; see the notes after them.", "values": {"sites": null}, "structure": {"cell": {"a": 9.156, "b": 4.189, "c": 10.09, "beta": 103.66}, "sites": [["Ga", "4i", 0.1829, 0, 0.2738], ["Ga", "4i", 0.2725, 0, 0.9095], ["Ga", "4i", 0.3664, 0, 0.5462], ["Ga", "4i", 0.455, 0, 0.1818], ["Al", "2a", 0, 0, 0], ["Al", "4i", 0.092, 0, 0.6365]], "relaxed_in": "r²SCAN", "starting_structure": "a calculated one from the Alexandria database"}, "ground_state": {"method": "r²SCAN", "program": "dft", "energy_above_hull_meV_per_atom": 126, "magnetic_order": "none"}, "notes_on_the_results": {"notes": ["The gradients are for atoms at rest. Vzz is the tensor's principal value of largest size, in 10²¹ V/m², and η its asymmetry. C_Q is the size of eQVzz/h, for ²⁷Al, which has spin 5/2 and Q = +146.6 mb (Stone, IAEA, INDC(NDS)-0833, 2021). A site's number counts its element's sites in the structure's order. None is given as a value, since a gradient at Al didn't settle.", "The gradient at Al1 didn't settle, since its Vzz of about +0.23 changes by 0.06 on a coarser mesh of k-points.", "At Al2, Vzz = −0.39 along its bonds to Al and Ga and η = 0.97, so ²⁷Al has C_Q = 1.39 MHz and its highest NQR line at 0.369 MHz. A coarser mesh of k-points changes it by 13%.", "By Löwdin's projections, Al2's p orbital along the axis of Vzz holds 0.62 electrons, and the two across it 0.60 each on average. These counts move charge from anions to cations, so they compare only between sites with like neighbours, and to about 0.03 electron. In our tests an imbalance of under 0.2 electron followed the gradient poorly.", "Vzz at other sites: Ga1 +1.07 (with η = 0.85, so of unsure sign), Ga2 +1.24, Ga3 −1.09, Ga4 +2.61.", "At another element's site that isn't called unsure, a coarser mesh of k-points may change the gradient by up to a quarter, or by 0.04 × 10²¹ V/m² where it is small."]}, "run_times": {"this_property": ["r²SCAN single point with electric field gradients, 2 runs (11 atoms): 12 s (540 k-points) and 18 s (1,080 k-points) on 16 vCPUs (AMD EPYC).", "r²SCAN single point (11 atoms, 540 k-points): 14 s on 16 vCPUs (AMD EPYC).", "Together these used 12 vCPU-minutes."]}}